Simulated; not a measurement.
{"material": "amorphous In₆₆Al₃₄ oxide", "nominal_atomic_percent": {"Al": 13.6, "In": 26.4, "O": 60.0}, "how_its_cells_were_made": "The learned potential PET-MAD-S 1.6 cooled 6 melts of about 100 atoms (starting temperature 3400 to 3700 K) at 74 to 81 K/ps, with its pressure corrected to DFT's, to 45% of their starting temperature, and then to 300 K in a few ps. VASP, in r²SCAN+rVV10 without spin, then relaxed each glass's atoms and volume at 0 K. Springs kept the hot anions from pairing. So fast a quench leaves more disorder than a real glass has, and the composition may really crystallise or unmix.", "cell": "Number 4 of 6. One cell's values scatter about the glass's.", "atoms_in_the_cell": {"Al": 13, "In": 27, "O": 60}, "structure": {"method": "A learned potential's quench, last relaxed in r²SCAN+rVV10 by our DFT code.", "cubic_cell_side_angstrom": 10.785, "positions_angstrom": {"Al": [[5.51, 5.57, 8.96], [8.26, 7.41, 9.91], [7.91, 3.06, 0.94], [9.66, 5.61, 5.99], [8.91, 8.52, 1.5], [4.38, 8.19, 7.61], [10.22, 6.29, 3.15], [4.25, 9.68, 5.42], [1.87, 4.24, 2.31], [2.47, 7.18, 0.96], [5.69, 7.75, 0.34], [3.06, 4.2, 5.31], [0.23, 9.32, 10.32]], "In": [[1.53, 10.62, 7.53], [0.63, 3.19, 7.28], [4.83, 4.77, 1.11], [3.46, 9.38, 10.16], [7.19, 9.54, 4.25], [2.0, 2.16, 9.97], [9.35, 1.18, 9.29], [9.87, 0.45, 2.12], [7.82, 1.59, 6.37], [6.15, 4.62, 6.02], [10.67, 4.74, 0.13], [1.86, 6.85, 5.98], [4.04, 1.47, 6.81], [8.34, 4.4, 8.73], [6.68, 0.03, 1.07], [9.82, 8.89, 6.93], [6.78, 10.03, 8.32], [2.39, 5.62, 8.98], [7.23, 5.71, 3.01], [1.2, 9.0, 3.77], [1.65, 1.46, 4.3], [3.9, 10.22, 2.53], [4.29, 7.08, 3.58], [9.3, 3.44, 3.94], [5.7, 2.17, 3.83], [5.7, 2.35, 9.31], [7.06, 7.35, 6.54]], "O": [[7.11, 0.72, 9.89], [6.23, 6.34, 4.77], [1.7, 8.72, 0.26], [8.44, 8.42, 5.39], [5.28, 6.52, 7.49], [10.4, 9.24, 2.39], [8.86, 6.94, 2.23], [10.65, 6.83, 6.74], [6.34, 3.43, 0.2], [6.29, 4.12, 8.19], [0.54, 9.9, 5.71], [3.75, 2.34, 8.72], [3.43, 5.83, 4.92], [5.01, 9.51, 0.86], [8.93, 2.68, 7.76], [2.89, 8.18, 2.44], [7.35, 8.49, 0.32], [8.63, 10.75, 7.51], [1.69, 3.1, 0.98], [3.55, 10.05, 7.12], [2.99, 8.46, 5.09], [3.96, 7.32, 10.74], [7.41, 3.24, 5.04], [8.1, 1.52, 1.7], [7.06, 0.72, 4.68], [2.17, 4.67, 6.81], [8.12, 5.52, 6.87], [9.16, 3.16, 10.45], [2.79, 7.4, 7.88], [9.08, 5.59, 4.32], [4.09, 0.6, 4.81], [5.63, 8.96, 6.44], [2.26, 3.46, 3.89], [1.4, 6.16, 10.74], [5.15, 1.08, 2.14], [6.56, 6.45, 10.02], [5.6, 4.1, 2.95], [7.96, 9.8, 2.38], [0.7, 7.01, 4.09], [10.38, 4.0, 5.74], [10.42, 1.73, 3.66], [9.69, 8.25, 10.7], [9.19, 5.85, 9.82], [8.37, 4.16, 2.2], [3.04, 5.54, 1.96], [10.3, 0.15, 0.07], [4.18, 4.83, 9.83], [5.19, 8.88, 9.05], [6.03, 1.19, 7.49], [4.57, 3.28, 5.64], [5.69, 6.68, 1.89], [0.24, 9.35, 8.56], [0.5, 1.5, 8.49], [8.03, 8.2, 8.27], [5.18, 9.1, 3.87], [1.0, 4.02, 9.19], [0.21, 4.92, 2.31], [1.95, 0.03, 2.91], [1.97, 1.77, 6.3], [2.39, 0.17, 9.6]]}}, "density": {"method": "The volume that VASP's r²SCAN+rVV10 gave after the learned potential's quench.", "known_error": "It was 4% from the measured density (root mean square) in 45 oxide glasses and dense films.", "g_per_cm3": 5.84}, "thermal_conductivity": {"method": "Calculated by the harmonic theory of Allen and Feldman, in r²SCAN+rVV10 without spin, by our plane-wave PAW DFT code. That relaxed the cell's atoms again at its volume, to 0.003 eV/Å, and found its force constants by perturbation theory, at 500 eV and Γ. They were interpolated to 4×4×4 wavevectors, with the long-ranged forces of the Born charges. A mode's diffusivity sums its couplings to the others by the heat flux, and we gave that sum's delta function a Gaussian's standard deviation of 1.2 meV, which is four spacings of the lower half of the modes. The modes have Bose–Einstein statistics, and the structure is frozen at every temperature. Anharmonicity, the long free paths of sound waves, any electrons' heat and a film's interfaces are left out.", "known_error": "It usually reads low, and it failed its check on films. For about 55 bulk oxide glasses at room temperature, it gave a median 0.8 of the measured value, and 0.65 to 1.1 for eight in ten. About a quarter of those were measured as diffusivities, which we multiplied by our own heat capacities. For 19 oxide and nitride films the median was 0.8 too, but that range was 0.5 to 1.6, and it predicted the changes between one laboratory's films no better than assuming none. In–Zn and In–Ga–Zn oxides read 0.45 to 0.75, and no oxide of Hf or Zr could be checked. Other temperatures are nearly unchecked, and the cold values can be much lower still, as Si₃N₄'s was at 100 K.", "at_300_k_w_per_m_k": 0.771, "along_x_y_and_z_at_300_k_w_per_m_k": [0.733, 0.784, 0.796], "by_temperature_w_per_m_k": {"100 K": 0.407, "150 K": 0.547, "200 K": 0.649, "250 K": 0.72, "300 K": 0.771, "400 K": 0.834, "500 K": 0.868, "600 K": 0.889}}, "dielectric_response": {"method": "Perturbation theory in r²SCAN+rVV10 by our DFT code, on a shifted 2×2×2 mesh, with the ions' part from the harmonic modes at Γ. One soft mode can dominate that part in a cell.", "known_error": "These weren't themselves checked against measurements. In 356 oxide cells both constants were a median 2% above those of a method in VASP, whose static constant erred by about 25% against measured oxides. That one was 1.6 to 1.8 times too high for five of nine films with much La or Zr, and only 0.4 to 0.6 of the four highest measured constants, those of Nb₂O₅, SrTa₂O₆, LaLuO₃ and a bismuth borate.", "electronic_dielectric_constant": 3.94, "static_dielectric_constant": 14.9, "mean_born_charges_e": {"Al": 2.83, "In": 3.21, "O": -2.06}}, "run_times": ["r²SCAN+rVV10 relaxation, perturbation theory with a field and Allen–Feldman sums in our DFT code (100 atoms): 511 s on 16 vCPUs (AMD EPYC)."]}